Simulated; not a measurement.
{"formula": "GdPd2Ge2", "space_group": "I4/mmm", "property": "orbital make-up of the electronic states", "method": {"name": "r²SCAN, with Löwdin's projections of the states", "program": "our DFT code", "known_error": "In our tests on 61 crystals, our DFT code and VASP agreed within 0.05 eV on a centre and 1 point on a share nine times in ten, but another choice of orbitals often changes a share by 10 to 60% of itself, and typically moves a centre by 0.1 eV, or by 0.3 for an early metal's d and 0.7 for a metal's p."}, "notes": ["Our DFT code projects the states on free atoms' orbitals, made orthogonal by Löwdin's method, and our own script averages over energy, so counts and shares are approximate.", "A shell's centre is the mean energy of the middle 80% of its filled states, over all its element's atoms, and its marks are the means around their 10% and 90% points. Its count includes its share of the bonds, so a formally empty shell has one too.", "r²SCAN puts Gd's filled 4f states about 3 eV too high, and its empty ones too low.", "Energies are from the Fermi level, and states are counted down to −12 eV, or −17 for Gd 5d, Ge 4s and Ge 4p. A shell may have gaps between its marks, so its centre is a mean and needn't be a level. Weight in a distant band can pull a mark far out, and the centre too.", "Densities of states are of both spins, and are converged to about 5%, except beside narrow peaks and in dips. Those at the Fermi level are averaged over about 0.1 eV, so beside a steep edge they take in its tail.", "The rest of the states lies in shells that aren't named, such as most elements' outer s, or in no orbital, as between the atoms. Most metals' empty p shells aren't projected on, so their neighbours' counts and shares take in part of that weight.", "The d shell of Gd is wide enough to take in part of the neighbours' states, so its weight in the filled states and at the Fermi level can be too high.", "These states are calculated without spin–orbit coupling, which would split Gd 4f.", "The remaining notes are on the crystal's structure and ground state.", "r²SCAN can choose the wrong magnetic order in a metal."], "values": {"filled_shells": {"Gd 5d": {"electrons_per_atom": 2.0, "centre_eV": -2.52, "lower_mark_eV": -7.9, "upper_mark_eV": -0.3}, "Gd 4f": {"electrons_per_atom": 7.0, "centre_eV": -5.69, "lower_mark_eV": -5.7, "upper_mark_eV": -5.6}, "Pd 4d": {"electrons_per_atom": 9.3, "centre_eV": -3.54, "lower_mark_eV": -5.2, "upper_mark_eV": -1.7}, "Ge 4s": {"electrons_per_atom": 1.3, "centre_eV": -9.28, "lower_mark_eV": -10.9, "upper_mark_eV": -3.8}, "Ge 4p": {"electrons_per_atom": 2.9, "centre_eV": -3.46, "lower_mark_eV": -6.4, "upper_mark_eV": -0.6}}, "states_at_the_fermi_level_per_eV_per_atom": 0.47, "mean_states_per_eV_per_atom_in_ranges_from_the_fermi_level": {"−1.5 to 0 eV": 0.57, "−0.3 to 0 eV": 0.54, "0 to 0.3 eV": 0.4, "0 to 1.5 eV": 0.91}, "shares_at_the_fermi_level_percent": {"Ge 4p": 29, "Gd 5d": 29, "Pd 4d": 29, "Ge 4s": 4, "Gd 4f": 2, "the rest": 6}, "states_at_the_fermi_level_per_eV_per_atom_of_its_element": {"Gd 5d": 0.69, "Gd 4f": 0.047, "Pd 4d": 0.34, "Ge 4s": 0.047, "Ge 4p": 0.35}}, "structure": {"cell": {"a": 4.258, "c": 10.14}, "sites": [["Gd", "2a", 0, 0, 0], ["Pd", "4d", 0, 0.5, 0.25], ["Ge", "4e", 0, 0, 0.3799]], "relaxed_in": "r²SCAN", "starting_structure": "a calculated one from the Materials Project"}, "ground_state": {"method": "r²SCAN", "program": "our DFT code", "energy_above_hull_meV_per_atom": 0, "magnetic_order": "antiferromagnetic"}, "notes_on_the_results": {"notes": ["Within 1.5 eV of the Fermi level the density of states, per eV and atom and averaged over about 0.1 eV, is highest (5.51) at the upper end of that range. Within 1.5 eV of the Fermi level it is lowest (0.35) at +0.30 eV."]}, "run_times": {"this_property": ["Our DFT code, r²SCAN single point with density of states (10 atoms, 9×9×9 k-mesh, 17×17×17 k-mesh for the density of states, spin-polarised): 6.6 min on 16 vCPUs (AMD EPYC)."]}}